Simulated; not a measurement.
{"formula": "InGaAlSb3", "space_group": "Imm2", "property": "point defect", "of": {"defect": "Mg on In's site"}, "method": {"name": "r²SCAN+rVV10 supercell at one k-point, searched from several starting structures in PBEsol, corrected for its size, and set against HSE06's band edges", "program": "VASP 6.6.1, with our DFT code for the band edges and the permittivity, and pydefect 0.10.1 for the correction", "known_error": "Twenty-four acceptors' levels were 0.26 eV from measured ones on average, and mostly too deep; formation energies were 0.5 eV off for Schottky and Frenkel pairs, nearly all in halides, and a like calculation of neutral oxygen vacancies was 0.8 eV off."}, "notes": ["Charges from +1 to −1 were calculated, in a supercell of 54 atoms whose images lie 13.3 Å apart. There, at one mean-value k-point, away from Γ, VASP relaxed eight defect structures with PBEsol, and then, with r²SCAN+rVV10, the best at each charge that the defect held. A relaxation stops, often at its first step in the second functional, once it is predicted to gain under 4 meV more in the first or 8 meV in the second, and that gain is counted. One that runs out of steps may have up to 50 meV left. The size correction (after Kumagai and Oba) uses a static permittivity of 14.6 to 14.9 by axis.", "Only the nearest neighbours are listed, so longer bonds may be left out.", "The remaining notes are on the crystal's structure and ground state.", "Without spin–orbit coupling, a narrow gap in r²SCAN+rVV10 of a compound of Sb, Te, Hg or Tl can be too wide as well as too narrow.", "With spin–orbit coupling a gap in r²SCAN+rVV10 is usually too narrow, so it needn't be nearer the real one than the gap without."], "values": {"host_band_gap_eV": 0.95, "stable_charges": [0, -1], "transition_levels": [{"charges": "0/-1", "above_valence_band_eV": 0.02, "below_conduction_band_eV": 0.93, "kind": "shallow acceptor"}], "formation_energy_with_fermi_level_at_valence_band_top_eV": {"0": 0.66, "-1": 0.69}, "formation_energy_with_fermi_level_in_mid_gap_eV": 0.21, "growth_for_these_energies": {"favours_the_defect": "most", "chemical_potentials_from_elements_at_0_K_eV": {"Mg": -0.82, "In": -0.41}, "in_equilibrium_with": ["the phases into which the crystal would decompose, in its place", "elemental Sb", "solid InAlSb₂ from Alexandria", "solid AlSb from the Materials Project", "solid Mg₃Sb₂ from the Materials Project"]}}, "structure": {"cell": {"a": 4.417, "b": 4.424, "c": 18.834}, "sites": [["In", "2a", 0, 0, 0], ["Ga", "2a", 0, 0, 0.3305], ["Al", "2a", 0, 0, 0.6705], ["Sb", "2b", 0, 0.5, 0.2509], ["Sb", "2b", 0, 0.5, 0.5911], ["Sb", "2b", 0, 0.5, 0.9095]], "relaxed_in": "r²SCAN+rVV10", "starting_structure": "a calculated one from the Materials Project"}, "ground_state": {"method": "r²SCAN+rVV10", "program": "our DFT code", "energy_above_hull_meV_per_atom": 13, "magnetic_order": "none"}, "notes_on_the_results": {"notes": ["Aligned by the mean electrostatic potential, HSE06's valence-band top lies 0.16 eV below r²SCAN+rVV10's, and its conduction-band bottom 0.17 eV above r²SCAN+rVV10's, whose gap is 0.62 eV with the supercell's settings. These values leave out spin–orbit coupling, which narrows the ground state's gap by 0.20 eV. Unless it is said below, a deep level stays put while those edges move, so its depth changes by that edge's shift.", "The level (0/−1) is shallow: no deeper state of its hole was found by a search that began in PBEsol, and a hydrogen-like model with a calculated band mass of 0.34 free-electron masses binds it by roughly 0.021 eV.", "At a charge of −1, it has 4 Sb at 2.74 Å, where In had 4 Sb at 2.79 Å.", "These energies put the crystal 13 meV per atom above its competing phases of other formulas, which is within the functional's error, so it is taken as level with them, which narrows the chemical potentials' range or fixes them.", "With the Fermi level less than 0.26 eV below the conduction-band bottom its energy is below zero, so it would form until it had pushed the Fermi level back."]}, "run_times": {"this_property": ["Our DFT code, r²SCAN single point, 2 runs (6 atoms): 11 s (48 k-points) and 31 s (200 k-points) on 4 vCPUs (AMD EPYC).", "Our DFT code, r²SCAN single point with band energies, 2 runs (6 atoms, 147 k-points): 13 s (bands at 4 k-points) and 29 s (bands at 110 k-points) on 4 vCPUs (AMD EPYC).", "Our DFT code, HSE06 single point with band energies (6 atoms, 72 k-points, bands at 2 k-points): 49 s on 16 vCPUs (AMD EPYC).", "Our DFT code, r²SCAN single point with band energies (6 atoms, 147 k-points, bands at 4 k-points): 10 s on 4 vCPUs (AMD EPYC).", "Our DFT code, r²SCAN DFPT Γ-point phonons, permittivity and Born charges with their ground state (6 atoms, 200 k-points, further k-points of its own for the field's response): 73 s on 16 vCPUs (AMD EPYC).", "pydefect, finite-size charge corrections, 7 runs: 2 to 3 s each on 4 vCPUs (AMD EPYC), summing to 15 s.", "Its runs, timed or not, include those on the perfect crystal, and any on an element, but not those behind its hull of competing phases."]}}